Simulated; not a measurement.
{"material": "amorphous In₅₂Ga₃₆Sn₁₂ oxide", "family": "amorphous oxide semiconductors", "design": {"base": "In", "second": "Sn", "second_percent": 12, "third": "Ga", "third_percent": 36, "fourth": null, "fourth_percent": 0}, "nominal_atomic_percent": {"Ga": 14.06, "In": 20.31, "O": 60.94, "Sn": 4.69}, "method": "One cell of this glass, which learned potentials quenched from the melt and DFT then relaxed. One cell's values scatter about the glass's. Springs kept the hot anions from pairing. So fast a quench leaves more disorder than a real glass has, and the composition may really crystallise or unmix. VASP then calculated the cells in r²SCAN+rVV10 at one k-point, without spin. A cell counts as relaxed if no force is over 0.15 eV/Å. A learned potential proposes how the ions follow a strain or a field, and directions in which it slides are pinned. That can leave one cell's modulus a fifth too high. The moduli are Voigt's averages, an upper bound. Neighbours are counted within 1.32 times the cation's usual distance to its three nearest anions, and their means are over the cations. The mean bond length averages each kind of bond's median. The formation energy is from the elements' crystals and molecules, whose runs had their own cutoff and k-meshes, with no correction. The electrons' responses are plain r²SCAN's. The spectrum is of independent electrons on a finer mesh, with the empty bands raised by HSE06's shift. Tauc's line is fitted where α is 30,000 to 200,000 per cm, and no gap is given where it ends well below the cells' lowest transitions. The index is at 633 nm, from ε∞ in a finite field, with that spectrum's dispersion.", "check_against_measurements": {"summary": "Against measurements on dense films and bulk glasses of oxides and oxynitrides, this method's mean error, and its root-mean-square error in a change, were: density 1% low and 5% (45 cases); Young's modulus 18% low and 21% (29 cases); index 1% high and 3% (34 cases); dielectric constant κ 3% low and 37% (76 cases); Tauc gap 13% low and 23% (31 cases, and 1 with no value). Over amorphous materials of all sorts, they were 1% high and 2% for 50 bond lengths, and 1% high and 13% for 53 coordination numbers. No formation energy or thermal conductivity was compared.", "properties": {"density": {"bar": "met", "least_change_taken_as_resolved": "12%"}, "Young's modulus": {"bar": "missed, with an error in a change of 21% (23% among films), against a bar of 11% and 64% for predicting no change", "least_change_taken_as_resolved": "26%"}, "refractive index": {"bar": "missed, with an error in a change of 4.1% among films, against a bar of 3.5% and 19% for predicting no change", "least_change_taken_as_resolved": "7%"}, "dielectric constant κ": {"bar": "missed, with an error in a change of 37% (45% among films), against a bar of 15% and 90% for predicting no change", "least_change_taken_as_resolved": "57%"}, "mean bond length": {"bar": "missed, with an error in a change of 2.7% among films, against a bar of 2% and 22% for predicting no change", "least_change_taken_as_resolved": "4%"}, "mean coordination number": {"bar": "missed, with an error in a change of 13% (15% among films), against a bar of 10% and 69% for predicting no change", "least_change_taken_as_resolved": "17%"}}}, "atoms_in_the_cell": {"Ga": 14, "In": 20, "O": 59, "Sn": 4}, "density_g_per_cm3": 6.09, "youngs_modulus_gpa": 98.1, "mean_coordination": 5.079, "mean_bond_length_angstrom": 2.057, "formation_energy_ev_per_atom": -1.853, "bulk_modulus_gpa": 90.449, "shear_modulus_gpa": 37.18, "failures": [], "structure_from_the_learned_potential": {"cubic_cell_side_angstrom": 10.846, "positions_angstrom": {"Ga": [[4.708, 1.609, 3.045], [7.438, 5.335, 1.848], [2.486, 5.975, 0.325], [9.381, 8.782, 8.084], [4.299, 5.276, 3.109], [8.151, 0.094, 10.244], [5.079, 8.542, 3.678], [7.113, 8.61, 6.062], [9.459, 3.891, 3.944], [5.468, 10.558, 0.913], [7.672, 1.136, 3.882], [1.85, 3.704, 8.377], [9.313, 6.184, 9.748], [6.977, 7.914, 10.429]], "In": [[1.369, 5.017, 5.155], [10.46, 0.516, 5.6], [5.694, 5.55, 8.195], [6.982, 5.748, 5.14], [10.446, 1.342, 8.971], [4.852, 3.49, 0.636], [4.018, 8.683, 9.462], [3.715, 7.294, 5.964], [7.862, 8.823, 2.42], [10.215, 0.393, 1.767], [9.527, 4.483, 7.342], [1.792, 1.906, 3.491], [7.516, 1.068, 7.364], [10.73, 7.989, 5.054], [7.707, 3.33, 9.87], [2.389, 0.686, 0.514], [4.655, 1.824, 8.817], [4.326, 3.397, 5.962], [0.154, 3.649, 0.502], [1.789, 10.279, 7.626]], "O": [[8.982, 5.04, 5.384], [7.904, 5.212, 8.634], [0.299, 8.588, 8.609], [5.886, 0.719, 4.203], [4.061, 7.043, 3.851], [3.484, 2.253, 10.502], [8.951, 8.337, 6.351], [8.465, 0.791, 5.534], [1.108, 9.945, 1.389], [8.888, 2.608, 8.049], [6.805, 1.289, 9.409], [2.049, 5.226, 9.513], [1.442, 6.891, 6.223], [3.797, 0.069, 7.745], [4.18, 9.299, 5.125], [0.684, 9.626, 5.919], [1.137, 5.279, 1.415], [2.242, 7.688, 10.354], [6.422, 10.097, 6.799], [6.093, 7.125, 6.528], [5.73, 1.402, 1.455], [9.325, 4.624, 10.741], [9.203, 1.602, 10.758], [9.158, 5.211, 2.604], [4.285, 3.387, 2.703], [10.433, 7.203, 0.263], [6.901, 8.193, 4.256], [8.951, 10.572, 8.466], [2.866, 8.431, 7.785], [3.188, 0.737, 2.47], [10.5, 6.113, 8.335], [7.575, 7.098, 1.136], [0.765, 2.895, 9.563], [6.041, 4.437, 6.382], [0.744, 6.525, 3.835], [4.007, 5.516, 1.202], [9.725, 8.163, 3.123], [5.68, 9.183, 2.122], [0.16, 0.67, 3.695], [9.458, 9.816, 0.297], [3.534, 1.685, 4.921], [3.295, 2.973, 7.671], [5.557, 3.775, 9.381], [4.026, 10.283, 10.671], [5.625, 1.82, 6.825], [8.318, 10.826, 2.612], [1.189, 10.778, 9.682], [3.635, 5.96, 7.537], [8.404, 7.784, 9.283], [0.675, 1.173, 7.195], [6.23, 5.455, 3.256], [5.494, 7.268, 9.598], [3.364, 4.782, 4.742], [8.152, 2.805, 3.448], [6.81, 9.734, 10.721], [0.419, 3.496, 4.07], [0.839, 1.994, 1.477], [0.754, 4.141, 6.934], [6.849, 4.019, 0.823]], "Sn": [[0.451, 9.013, 10.627], [4.762, 0.205, 5.933], [10.558, 6.574, 2.156], [1.619, 6.79, 8.248]]}}, "structure_relaxed_by_dft": {"cubic_cell_side_angstrom": 10.855, "positions_angstrom": {"Ga": [[4.707, 1.605, 3.052], [7.447, 5.336, 1.853], [2.5, 5.992, 0.318], [9.4, 8.785, 8.082], [4.305, 5.279, 3.119], [8.158, 0.093, 10.246], [5.078, 8.555, 3.68], [7.114, 8.62, 6.078], [9.467, 3.898, 3.953], [5.469, 10.573, 0.91], [7.672, 1.128, 3.884], [1.855, 3.704, 8.384], [9.314, 6.193, 9.763], [6.978, 7.917, 10.431]], "In": [[1.369, 5.019, 5.165], [10.462, 0.511, 5.601], [5.696, 5.55, 8.2], [6.994, 5.772, 5.152], [10.457, 1.349, 8.971], [4.861, 3.497, 0.636], [4.035, 8.715, 9.438], [3.727, 7.298, 5.979], [7.868, 8.821, 2.426], [10.219, 0.387, 1.768], [9.533, 4.504, 7.352], [1.787, 1.904, 3.492], [7.523, 1.073, 7.372], [10.733, 7.976, 5.062], [7.716, 3.333, 9.874], [2.385, 0.692, 0.508], [4.658, 1.822, 8.836], [4.333, 3.395, 5.967], [0.157, 3.655, 0.512], [1.788, 10.281, 7.627]], "O": [[9.0, 5.069, 5.39], [7.902, 5.22, 8.642], [0.312, 8.597, 8.614], [5.884, 0.701, 4.21], [4.068, 7.046, 3.869], [3.479, 2.268, 10.518], [8.956, 8.322, 6.351], [8.462, 0.765, 5.541], [1.111, 9.952, 1.39], [8.901, 2.618, 8.046], [6.812, 1.293, 9.414], [2.05, 5.232, 9.52], [1.44, 6.891, 6.23], [3.807, 0.054, 7.765], [4.191, 9.306, 5.144], [0.659, 9.623, 5.933], [1.145, 5.292, 1.407], [2.255, 7.709, 10.354], [6.421, 10.11, 6.824], [6.081, 7.136, 6.547], [5.743, 1.41, 1.458], [9.339, 4.619, 10.742], [9.214, 1.604, 10.77], [9.181, 5.21, 2.596], [4.298, 3.389, 2.706], [10.449, 7.214, 0.262], [6.904, 8.208, 4.263], [8.968, 10.584, 8.463], [2.872, 8.436, 7.775], [3.182, 0.73, 2.466], [10.506, 6.13, 8.342], [7.593, 7.099, 1.13], [0.762, 2.897, 9.579], [6.041, 4.453, 6.375], [0.759, 6.527, 3.831], [4.022, 5.527, 1.207], [9.725, 8.161, 3.13], [5.687, 9.186, 2.115], [0.147, 0.673, 3.694], [9.465, 9.819, 0.294], [3.529, 1.669, 4.929], [3.298, 2.954, 7.674], [5.557, 3.775, 9.385], [4.024, 10.309, 10.662], [5.632, 1.825, 6.83], [8.321, 10.827, 2.61], [1.188, 10.789, 9.682], [3.632, 5.953, 7.546], [8.412, 7.798, 9.289], [0.679, 1.17, 7.192], [6.243, 5.465, 3.268], [5.488, 7.273, 9.595], [3.359, 4.771, 4.744], [8.135, 2.82, 3.481], [6.8, 9.743, 10.704], [0.421, 3.494, 4.074], [0.84, 1.999, 1.486], [0.744, 4.142, 6.943], [6.86, 4.02, 0.816]], "Sn": [[0.454, 9.024, 10.636], [4.762, 0.206, 5.947], [10.574, 6.583, 2.159], [1.621, 6.798, 8.255]]}}, "run_times": ["melt and quench on the learned potential PET-MAD-S 1.6 (with VASP's single points, to correct its pressure), 6 runs (97 to 100 atoms): 2,939 to 4,305 s each on 16 vCPUs (AMD EPYC, Intel Xeon).", "r²SCAN+rVV10 relaxation in VASP, 6 runs (97 to 100 atoms): 3,831 to 14,358 s each on 16 vCPUs (AMD EPYC, Intel Xeon).", "r²SCAN response to a field in VASP, 4 runs (97 to 100 atoms): 1,995 to 3,028 s each on 16 vCPUs (AMD EPYC, Intel Xeon).", "r²SCAN+rVV10 force constants in VASP, 4 runs (97 to 100 atoms): 1,370 to 2,775 s each on 16 vCPUs (AMD EPYC, Intel Xeon).", "r²SCAN+rVV10 elastic constants in VASP, 6 runs (97 to 100 atoms): 1,367 to 4,786 s each on 16 vCPUs (AMD EPYC).", "HSE06 levels in VASP, 4 runs (97 to 100 atoms): 305 to 620 s each on 16 vCPUs (AMD EPYC).", "r²SCAN optical spectrum in VASP, 4 runs (97 to 100 atoms): 1,088 to 1,544 s each on 16 vCPUs (Intel Xeon)."]}